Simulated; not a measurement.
{"formula": "MoN", "space_group": "P-6m2", "property": "dilute substitutional solute", "of": {"solute": "Al"}, "method": {"name": "r²SCAN supercell, relaxed in a fixed cell and corrected for its strain", "program": "dft", "known_error": "In pure non-magnetic metals, plain r²SCAN missed 22 measured heats of solution by 0.13 eV on average and up to 0.5, 32 changes of volume by 0.6 Å³ and up to 3.8, with transition metals' the worst, and 18 bindings with a vacancy by 0.07 eV and up to 0.2, and all three heats at saturation were 0.3 to 0.7 eV too high; no compound was checked."}, "notes": ["One atom of Al took the place of one of Mo or N in a supercell of 64 atoms that repeats every 9.5 Å, and the atoms were relaxed in the fixed cell. Each of two unlike sites was calculated."], "caution": "The crystal's structure or ground state is in some doubt; see the notes after the results.", "values": {"replaces": "Mo", "heat_of_solution_from_its_element_eV": -0.99, "chemical_potential_of_the_replaced_atom_for_that_heat_from_its_element_eV": 0.0, "heat_of_solution_at_saturation_eV": 1.18, "change_of_volume_Å3_per_solute_atom": -2.7}, "structure": {"cell": {"a": 2.862, "c": 2.84}, "sites": [["Mo", "1a", 0, 0, 0], ["N", "1d", "1/3", "2/3", 0.5]], "relaxed_in": "r²SCAN", "starting_structure": "a calculated one from the Open Quantum Materials Database"}, "ground_state": {"method": "r²SCAN", "program": "dft", "energy_above_hull_meV_per_atom": 140, "magnetic_order": "none"}, "notes_on_the_results": {"notes": ["Its heat of solution on Mo is −0.99 eV, counted from fcc Al (space group Fm-3m), so dissolving it gives off heat. By these energies the host lies above a mixture of other phases, and so can't grow in equilibrium. The conditions that those would set stand in for its growth, with a chemical potential, counted from the element at 0 K, of 0.00 eV for Mo. The heat would be 2.62 eV on N. At saturation the heat on Mo is 1.18 eV, with chemical potentials, counted from the elements at 0 K, of −2.17 eV for Al and 0.00 eV for Mo, in equilibrium with elemental Mo, solid Mo₅N₆ (structure by analogy) and solid AlN from the Materials Project. That heat depends on how stable solid Mo₅N₆ really is, for which only a predicted structure was used. The higher the heat at saturation, the less dissolves. The host lies 140 meV per atom above its competing phases of other formulas, and is taken as level with them for the chemical potentials, which is a convention: setting them by the host and some of those phases could move a heat by many times that much.", "With the Al on Mo, relaxing moves the nearest atoms: 6 N by 0.06 Å inwards. The Al stays on the site, and as nearest neighbours has 6 N at 2.12 Å. By the cell's stress and the host's bulk modulus, each atom of Al would shrink the crystal by 2.7 Å³, or 26% of a mean atom's volume. This state has no moments, and no run started with one on the solute.", "On N the Al would change the volume by +11.7 Å³, and has 6 Mo at 2.37 Å.", "No site between the atoms was calculated. Each cell was relaxed again after the Al had been pushed 0.3 Å off its place, so that no symmetry could hold it. That gained no more than 0.02 eV. A lower form may still have been missed. Zero-point motion and the entropy of vibrations are left out.", "The remaining notes are on the crystal's structure and ground state.", "Another structure of this formula, a measured one (COD 1532798) in space group P6_3mc, lies 107 meV per atom below the crystal."]}, "run_times": {"this_property": ["Choice of a supercell: 4 s on 16 vCPUs (AMD EPYC).", "r²SCAN single point (2 atoms, 6,912 k-points): 7 s on 4 vCPUs (Intel Xeon 6975P-C).", "r²SCAN single point, 2 runs (2 atoms, 6,912 k-points): 12 to 14 s each on 4 vCPUs (AMD EPYC).", "r²SCAN single point, 4 runs (64 atoms): from 36 s (3×3×3 k-mesh, spin-polarised) to 1.8 min (6×6×6 k-mesh) on 16 vCPUs (AMD EPYC), summing to 4.5 min.", "r²SCAN relaxation in a fixed cell, 6 runs (64 atoms, 3×3×3 k-mesh): from 30 s (5 steps) to 65 s (6 steps) on 16 vCPUs (AMD EPYC), summing to 4.4 min.", "Together these used 2.4 vCPU-hours.", "Its runs, timed or not, include those on the perfect crystal, but not any shared ones behind its elements' energies and its competing phases."]}}